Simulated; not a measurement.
{"material": "Mo(110) on HfN(110) (rock salt structure)", "family": "metal films on conducting carbides and nitrides", "design": {"metal": "Mo(110)", "substrate": "HfN(110)"}, "interface": "Mo(110) on HfN(110) (rock salt structure)", "metal_structure": "bcc", "model": "A clean film on a clean face, at 0 K. It is strained to a common cell with at least six of its atoms to a layer, and never to a smaller one or a multiple of that, even where the two lattices match, so it usually meets the face at many different sites. The work of adhesion is the work to part them, or twice the metal's surface energy if that is less. The contact angle follows from it by the Young–Dupré equation.", "method": "r²SCAN+rVV10 with PAW at 450 eV, in the DFT code. The learned potential PET-MAD searched for the face's reconstruction and the film's placing, and DFT relaxed the lowest that it found, with the ceramic's lower half held and the film's outer layers rigid. There is no dipole correction. Each material's crystal and surface energy, and an insulator's band edges, were calculated once beforehand, and aren't among this design's timed runs.", "check_against_measurements": {"summary": "The work of adhesion was compared with published wetting, mostly read at second hand (Samsonov 1980, Xiao 1996, Nicholas 1998, Frage 2002, and others). Nearly all is of liquid drops, whose works were divided by 0.78, the median ratio of the liquids' measured tensions to the calculated surface energies. Only six pairs on these crystals were scored, too few for a verdict. Changes between Ag, Cu, Co and Ni on TiN were 0.89 J/m² off, against 1.68 for predicting none. The one change of substrate was 2.7 J/m² off, against a single doubtful angle for Co on ZrN, so the least change is supported only for a change of metal. On TiN and TiC, Ag, Cu, Co and Sn came out 0.5 to 1.2 J/m² too high. Pairs that reacted in the laboratory or were disputed were left out, though some are allowed here, such as Co on TiC. The angle was not scored, and the height is unchecked. Those six are all on the rock salt structure. Two that were found later, Cu on Mo₂C and Ag on Ti₂SnC, were missed by 0.1 and 0.2 J/m². The second was calculated to wet fully, so its value is just twice silver's surface energy. The other structures are unchecked, as are films of Sb, Bi and compounds.", "properties": {"work of adhesion": {"bar": "missed, with an error in a change of 1.30 J/m² where at most 0.45 was allowed, on 4 independent changes where 8 were needed", "least_change_taken_as_resolved": "1.5 J/m²"}}}, "work_of_adhesion_J_per_m2": 4.16, "work_to_part_J_per_m2": 4.16, "work_to_part_before_sides_relax_J_per_m2": 4.5, "work_to_part_by_PET_MAD_J_per_m2": 3.7, "given_back_as_sides_relax_J_per_m2": {"film": 0.28, "ceramic": 0.06}, "contact_angle_degrees": 77, "metal_surface_energy_J_per_m2": 3.37, "ceramic_surface_energy_mean_of_both_faces_J_per_m2": 3.13, "first_layer_above_highest_ceramic_atom_angstrom": 2.22, "first_layer_to_nearest_ceramic_atom": {"Mo–N": {"least_angstrom": 2.21, "mean_angstrom": 2.76, "film_atoms": 6, "film_atoms_near_the_least": 2, "near_means_within_angstrom": 0.35}, "Mo–Hf": {"least_angstrom": 2.74, "mean_angstrom": 2.82, "film_atoms": 6, "film_atoms_near_the_least": 6, "near_means_within_angstrom": 0.35}}, "in_the_top_angstrom_of_a_cell_of_the_bare_face": "1 Hf and 1 N", "area_angstrom2": 43.2, "film_principal_strains": [0.0156, 0.0156], "angle_as_laid_between_film_shortest_in_plane_bond_and_face_shortest_repeat_degrees": 15.8, "k_mesh": [5, 3, 1], "structure_relaxed_by_PET_MAD": {"cell_angstrom": [[3.193, 4.515, 0.0], [-6.385, 4.515, 0.0], [0.0, 0.0, 27.816]], "elements": ["N", "N", "N", "Hf", "Hf", "Hf", "N", "N", "N", "Hf", "Hf", "Hf", "N", "N", "N", "Hf", "Hf", "Hf", "N", "N", "N", "Hf", "Hf", "Hf", "N", "N", "N", "Hf", "Hf", "Hf", "N", "N", "N", "Hf", "Hf", "Hf", "Mo", "Mo", "Mo", "Mo", "Mo", "Mo", "Mo", "Mo", "Mo", "Mo", "Mo", "Mo", "Mo", "Mo", "Mo", "Mo", "Mo", "Mo", "Mo", "Mo", "Mo", "Mo", "Mo", "Mo"], "positions_angstrom": [[-3.194, 6.777, 5.567], [-0.002, 2.262, 5.567], [-3.194, 2.262, 5.567], [-3.194, 4.519, 5.5], [-0.002, 0.004, 5.5], [-0.002, 4.519, 5.5], [-1.598, 4.52, 7.036], [-4.79, 4.52, 7.036], [1.595, 4.52, 7.036], [-1.598, 6.777, 6.962], [1.594, 2.262, 6.962], [-1.598, 2.262, 6.962], [-3.193, 6.772, 8.647], [-0.0, 2.258, 8.647], [-3.193, 2.258, 8.647], [-3.193, 4.515, 8.647], [0.0, 0.0, 8.647], [-0.0, 4.515, 8.647], [-1.596, 4.518, 10.268], [-4.774, 4.518, 10.266], [1.581, 4.518, 10.266], [-1.596, 6.77, 10.24], [1.594, 2.26, 10.241], [-1.602, 2.266, 10.24], [-3.214, 6.774, 11.85], [0.017, 2.259, 11.85], [-3.195, 2.258, 11.852], [-3.178, 4.518, 11.947], [-0.006, 0.002, 11.895], [-0.025, 4.516, 11.95], [-1.598, 4.516, 13.514], [-4.81, 4.508, 13.354], [1.615, 4.526, 13.356], [-1.611, 6.805, 13.397], [1.595, 2.259, 13.483], [-1.588, 2.229, 13.398], [-0.768, 5.577, 15.682], [0.76, 7.979, 15.679], [-1.849, 8.737, 15.54], [-4.545, 9.335, 15.54], [-3.402, 6.446, 15.868], [-2.994, 11.626, 15.868], [-0.27, 4.169, 17.876], [1.298, 6.398, 17.858], [-1.305, 7.157, 17.855], [-3.98, 7.936, 17.866], [0.26, 9.385, 17.876], [-2.415, 10.134, 17.866], [-0.804, 5.646, 20.093], [0.793, 7.904, 20.093], [-1.868, 8.656, 20.093], [-4.528, 9.409, 20.093], [-3.464, 6.399, 20.093], [-2.932, 11.666, 20.093], [-0.272, 4.141, 22.316], [1.325, 6.399, 22.316], [-1.336, 7.151, 22.316], [-3.996, 7.904, 22.316], [0.26, 9.409, 22.316], [-2.4, 10.161, 22.316]]}, "structure_relaxed_by_DFT": {"cell_angstrom": [[3.193, 4.515, 0.0], [-6.385, 4.515, 0.0], [0.0, 0.0, 27.816]], "elements": ["N", "N", "N", "Hf", "Hf", "Hf", "N", "N", "N", "Hf", "Hf", "Hf", "N", "N", "N", "Hf", "Hf", "Hf", "N", "N", "N", "Hf", "Hf", "Hf", "N", "N", "N", "Hf", "Hf", "Hf", "N", "N", "N", "Hf", "Hf", "Hf", "Mo", "Mo", "Mo", "Mo", "Mo", "Mo", "Mo", "Mo", "Mo", "Mo", "Mo", "Mo", "Mo", "Mo", "Mo", "Mo", "Mo", "Mo", "Mo", "Mo", "Mo", "Mo", "Mo", "Mo"], "positions_angstrom": [[-3.194, 6.777, 5.567], [-0.002, 2.262, 5.567], [-3.194, 2.262, 5.567], [-3.194, 4.519, 5.5], [-0.002, 0.004, 5.5], [-0.002, 4.519, 5.5], [-1.598, 4.52, 7.036], [-4.79, 4.52, 7.036], [1.595, 4.52, 7.036], [-1.598, 6.777, 6.962], [1.594, 2.262, 6.962], [-1.598, 2.262, 6.962], [-3.193, 6.772, 8.647], [0.0, 2.258, 8.647], [-3.193, 2.258, 8.647], [-3.193, 4.515, 8.647], [0.0, 0.0, 8.647], [0.0, 4.515, 8.647], [-1.597, 4.516, 10.269], [-4.782, 4.516, 10.267], [1.588, 4.516, 10.267], [-1.592, 6.764, 10.263], [1.596, 2.259, 10.255], [-1.6, 2.268, 10.263], [-3.214, 6.777, 11.848], [0.021, 2.254, 11.848], [-3.193, 2.258, 11.848], [-3.176, 4.509, 11.937], [-0.0, 0.001, 11.898], [-0.018, 4.523, 11.938], [-1.597, 4.516, 13.468], [-4.814, 4.502, 13.344], [1.621, 4.531, 13.344], [-1.608, 6.791, 13.387], [1.596, 2.258, 13.454], [-1.586, 2.241, 13.387], [-0.761, 5.572, 15.696], [0.759, 7.977, 15.696], [-1.835, 8.746, 15.53], [-4.552, 9.318, 15.53], [-3.395, 6.431, 15.852], [-2.993, 11.633, 15.851], [-0.259, 4.166, 17.883], [1.305, 6.386, 17.864], [-1.307, 7.164, 17.864], [-3.96, 7.919, 17.867], [0.257, 9.384, 17.883], [-2.428, 10.146, 17.867], [-0.799, 5.646, 20.065], [0.797, 7.904, 20.065], [-1.864, 8.656, 20.065], [-4.524, 9.409, 20.065], [-3.46, 6.399, 20.065], [-2.928, 11.666, 20.065], [-0.267, 4.141, 22.287], [1.329, 6.399, 22.287], [-1.332, 7.152, 22.287], [-3.992, 7.904, 22.287], [0.265, 9.409, 22.287], [-2.396, 10.162, 22.287]]}, "run_times": ["search of a film's placings with PET-MAD (60 atoms): 45 s on 16 vCPUs (AMD EPYC).", "r²SCAN+rVV10 relaxation of a slab, 5 runs (24 to 60 atoms): 53 to 185 s each on 16 vCPUs (AMD EPYC, Intel Xeon)."]}